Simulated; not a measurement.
{"formula": "Na2GeSe3", "space_group": "P2_1/c", "property": "relaxed structure and formation energy", "method": {"name": "r²SCAN+rVV10", "program": "dft", "known_error": "On compounds with a large volume per atom in our tests, it missed measured formation enthalpies by 0.06 eV per atom and volumes by 1.7% on average. Its competing phases and elements may have used any of our builds. Put on one zero, their energies agreed within 0.13 meV per atom in nine of ten, but about one magnetic run in fifty ended in another state."}, "notes": ["A learned potential took the relaxation's first steps, and DFT finished it. No distortion of lower symmetry was looked for, except any that an order of spins or orbitals brings, so the crystal may be unstable against one.", "The hull is built from a list of measured and predicted phases of these elements, in the same method. Most of those were relaxed by a learned potential and then loosely by DFT, which in a few left the potential's cell as it was.", "A label such as Na1 counts that element's sites, in the structure's order.", "The formation energy is relative to bcc Na, diamond Ge and trigonal Se.", "The gap in r²SCAN+rVV10 is typically 20 to 30% too narrow, by our tests."], "structure": {"cell": {"a": 7.046, "b": 15.968, "c": 6.041, "beta": 113.84}, "sites": [["Na", "4e", 0.0674, 0.1662, 0.0269], ["Na", "4e", 0.2774, 0.5251, 0.1652], ["Ge", "4e", 0.4671, 0.1688, 0.6527], ["Se", "4e", 0.116, 0.1463, 0.5508], ["Se", "4e", 0.3054, 0.5597, 0.6651], ["Se", "4e", 0.4515, 0.6917, 0.1924]], "relaxed_in": "r²SCAN+rVV10", "before_relaxation": {"source": "a calculated one from the Materials Project", "space_group": "P2_1/c", "cell": {"a": 7.113, "b": 16.113, "c": 6.083, "beta": 114.01}, "sites": [["Na", "4e", 0.07, 0.1674, 0.0303], ["Na", "4e", 0.2837, 0.5245, 0.1669], ["Ge", "4e", 0.4712, 0.1698, 0.6587], ["Se", "4e", 0.123, 0.1468, 0.555], ["Se", "4e", 0.304, 0.5611, 0.6618], ["Se", "4e", 0.4436, 0.6928, 0.1807]]}}, "values": {"formation_energy_eV_per_atom": -0.89, "energy_above_hull_meV_per_atom": 0, "cohesive_energy_eV_per_atom": 3.3, "band_gap_eV": 2.16, "gap_is_direct": true, "least_direct_gap_eV": 2.16, "density_g_per_cm3": 3.8, "volume_Å3_per_atom": 25.9, "magnetic_order": "none", "dimensions_of_bonding": 3, "is_polar": false, "nearest_neighbours_Å": {"Ge–Se": 2.32, "Na–Se": 2.91}, "neighbours": {"Na1": "5 Se at 2.95 to 3.14 Å [distorted NaSe₅ square pyramid]", "Na2": "6 Se at 2.91 to 3.19 Å [NaSe₆ octahedron, angles 73 to 106°]", "Ge": "4 Se (2 at 2.32, 1 at 2.39 and 1 at 2.40 Å) [GeSe₄, with angles of 95 to 120°]", "Se1": "1 Ge at 2.32 Å and 5 Na at 2.94 to 3.19 Å", "Se2": "1 Ge at 2.32 Å and 4 Na at 2.95 to 3.15 Å", "Se3": "2 Ge at 2.39 and 2.40 Å (112° apart) and 2 Na at 2.91 and 3.14 Å"}, "shortest_distances_of_other_pairs_Å": {"Na–Ge": 3.39, "Na–Na": 3.69, "Ge–Ge": 3.98}, "lowest_mixture_of_other_formulas": [{"formula": "Na6Ge2Se7", "space_group": "C2/c", "share_of_atoms": 0.625, "formation_energy_eV_per_atom": -0.988, "structure_is_from": "the Materials Project"}, {"formula": "Na2Ge2Se5", "space_group": "Pna2_1", "share_of_atoms": 0.375, "formation_energy_eV_per_atom": -0.707, "structure_is_from": "the Materials Project"}], "energy_above_that_mixture_meV_per_atom": -7}, "measured": ["Measured: band gap 2.6 eV (absorption edge in optical transmission).", "Measured on Na2GeSe3 (monoclinic, second modification): density 3.72 g/cm³ (X-ray density).", "Measured on Na2GeSe3 (monoclinic, second modification): density 3.72 g/cm³ (calculated from lattice parameters, X-ray)."], "notes_on_the_results": {"notes": ["Through its 5 Se, Na1 shares edges with 4 Na and 2 Ge, and corners with 8 Na (Na–Se–Na 93 to 170°) and 2 Ge. Through its 6 Se, Na2 shares edges with 5 Na and 2 Ge, and corners with 8 Na (Na–Se–Na 93 to 170°) and 3 Ge. Through its 4 Se, Ge shares edges with 4 Na, and corners with 5 Na and 2 Ge (Ge–Se–Ge 112°).", "Learned potentials relaxed some other structures of this formula and put them higher, and DFT didn't calculate them, so one may still be lower. The nearest are in space groups P-1 and C2/m, and are estimated to lie about 20 and 60 meV per atom higher.", "The relaxed crystal is itself among the listed phases, one from the Materials Project, and the Materials Project or the COD lists a sample in its space group.", "No moments survive from a start with parallel spins.", "The band gap is direct, at Γ."]}, "run_times": {"relaxation_and_ground_state": ["r²SCAN+rVV10 single point, 2 runs (24 atoms): 27 s (16 k-points, spin-polarised) and 1.7 min (72 k-points) on 4 vCPUs.", "r²SCAN+rVV10 relaxation (24 atoms, 16 k-points, 6 steps): 1.9 min on 4 vCPUs (Intel Xeon Platinum 8259CL).", "r²SCAN+rVV10 single point with band energies, 2 runs (24 atoms, 20 k-points): 97 s (bands at 57 k-points) and 1.7 min (bands at 15 k-points) on 4 vCPUs.", "Together these used 29 vCPU-minutes."]}}